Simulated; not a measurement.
{"formula": "Ce3AgSiS7", "space_group": "P6_3", "property": "band gap", "method": {"name": "HSE06, without phonons or spin–orbit coupling", "program": "dft", "known_error": "We have no test on such magnets, and in our tests on 44 magnetic insulators of 3d metals HSE06 missed the measured gap by 0.7 eV on average."}, "notes": ["The least direct gap is taken within one spin.", "HSE06's band edges were sought on its k-mesh, at points where the ground state's bands lie at or near their edges, and where its own levels pointed to a narrower gap. So a place that symmetry doesn't fix is usually taken from those bands, and is only rough.", "Coordinates of k are in the reciprocal axes of the conventional cell.", "The remaining notes are on the crystal's structure and ground state.", "r²SCAN leaves the 4f electron of trivalent Ce at the Fermi level, which can make an insulator a metal. A partly filled 4f shell has several states in r²SCAN, and a calculation can end in one that is up to 0.1 eV per atom above the lowest.", "r²SCAN can choose the wrong magnetic order, or give one to a crystal that really has none."], "caution": "The crystal's structure or ground state is in some doubt; see the notes after the results.", "values": {"band_gap_eV": 2.73, "gap_type": "indirect", "valence_top_at": "near k = (0, 0, 0.25)", "conduction_bottom_at": "K", "least_direct_gap_eV": 2.89, "least_direct_gap_at": "K"}, "structure": {"cell": {"a": 10.39, "c": 5.79}, "sites": [["Ag", "2a", 0, 0, 0], ["Ce", "6c", 0.1239, 0.3599, 0.4527], ["Si", "2b", "1/3", "2/3", 0.8638], ["S", "2b", "1/3", "2/3", 0.2274], ["S", "6c", 0.0894, 0.2655, 0.9676], ["S", "6c", 0.117, 0.5913, 0.7221]], "relaxed_in": "r²SCAN", "starting_structure": "a calculated one from the Materials Project"}, "ground_state": {"method": "r²SCAN", "program": "dft", "energy_above_hull_meV_per_atom": 0, "band_gap_eV": 0.86, "magnetic_order": "ferromagnetic", "kind_of_order_is_decided_in_this_method": false}, "notes_on_the_results": {"notes": ["Both edges belong to the majority spin.", "The remaining notes are on the crystal's structure and ground state.", "The magnetic order is undecided, since the lowest states are too close to rank with confidence."]}, "run_times": {"this_property": ["HSE06 single point with band energies, 2 runs (24 atoms, 16 k-points, bands at 1 k-point, spin-polarised): 42 to 57 min each on 16 vCPUs (AMD EPYC)."]}}